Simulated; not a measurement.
{"fragment": "SiH2F2", "formula": "SiH2F2", "face": "Ir(111)", "about": "Part of a network of reactions for the thermal atomic layer deposition of Ir on itself. The slab was cut from the crystal at rev-vdW-DF2's lattice (a = 3.859 Å), and is 11.1 Å thick, with its lowest 67% of atoms held. In rev-vdW-DF2's tests of this slab with Cl, CO and an adatom, a finer k-mesh than the energies' moved an energy of adsorption by up to 0.02 eV (1.0%), a wider cell (where the site was the same) by 0.05 eV (2.3%), and more held layers by 0.06 eV (2.9%), where the percentages are of those energies' mean size.", "method": "Plane-wave PAW DFT. rev-vdW-DF2 made the structures and vibrations, from starts that learned potentials proposed, and r²SCAN+rVV10, optB88-vdW and RPBE are single points on those structures. optB88-vdW is close kin to rev-vdW-DF2, so their agreement shows little, and RPBE has no dispersion, so it binds large fragments too weakly. A star marks what is adsorbed. Each fragment is alone in its cell on a clean face, where a film that grows is crowded and rough. Energies are electronic, with no zero-point energy unless they say so. The slab is Ir96, with its lowest 64 atoms held, in a cell of 1.03 nm² by 30 Å, with a dipole correction. Its k-mesh is 2×2 shifted for structures and 3×3 shifted for energies, which are extrapolated from a Gaussian smearing of 0.2 eV. Each energy had a search for lower electronic states. rev-vdW-DF2's also tested for a magnet, and the other methods have spin only where it found one. Free molecules and solids were relaxed in rev-vdW-DF2 too, in cells and meshes of their own, and each method has one cutoff for them and the slab. Atoms count as bonded within 1.22 times the sum of their covalent radii plus 0.1 Å, and hollows of different stacking aren't told apart. Wavenumbers are with the slab held still, so by the reduced mass the stretch of a bond to one of its atoms is too low, by up to about half where that atom is much the lighter.", "search": "The learned potential PET-MAD relaxed 112 starts, which were made by bringing the free molecule down onto the face, so a form that lies behind a barrier isn't among them. It then tried 64 changes to the lowest. Another learned potential relaxed 144 more starts. DFT relaxed 5 of the proposed structures.", "known_errors": ["Against 9 binding energies of H, O and small molecules on Ru, Rh and Ir, derived from measurements, the mean absolute error was 0.33 eV (29% of the mean size) in rev-vdW-DF2, 0.49 (43%) in r²SCAN+rVV10, 0.33 (29%) in optB88-vdW and 0.29 (25%) in RPBE. In rev-vdW-DF2, all of them were too strong. RPBE's error is mostly that of NH₃ and two alkanes, which it binds too weakly or not at all. In rev-vdW-DF2, 7 differences between them of over 0.2 eV (0.61 on average) were 25% off, and 100% had the right sign. So rev-vdW-DF2 missed our pass mark (0.2 eV and 25%, with differences under 50% off and 85% right in sign). Trends between faces are barely tested. No measured case had a halogen, a precursor or a large ligand, or was on Mo or a compound.", "A random 75 early fragments were searched again, about three times as hard and from another seed. In rev-vdW-DF2 that found a state over 0.1 eV lower (3% of a mean formation energy) in 6 of them, by at most 0.8 eV. The larger ones among them had had about 50 to 65 starts on PET-MAD, where later ones have 112."], "first_starts_that_became_something_else_on_PET-MAD": {"SiHF2* + H*": 61, "SiF2* + 2 H*": 41}, "outcome": "No minimum was found in which it stays whole. In rev-vdW-DF2 the lowest of its starts relaxed to SiF2* + 2 H*.", "run_times": ["a search for a fragment's poses with the learned potential PET-MAD (101 atoms): 1,362 s on 16 vCPUs (AMD EPYC).", "relaxations with a learned potential, and not DFT (101 atoms): 30 s on one shared H100.", "rev-vdW-DF2 relaxation of a slab, 6 runs (96 to 101 atoms): 58 to 667 s each on 16 vCPUs (AMD EPYC).", "rev-vdW-DF2 single point on a slab, with a search for lower electronic states, 2 runs (96 atoms): 37 to 456 s each on 16 vCPUs (AMD EPYC).", "r²SCAN+rVV10 single point on a slab, with a search for lower electronic states (96 atoms): 276 s on 16 vCPUs (AMD EPYC).", "optB88-vdW single point on a slab, with a search for lower electronic states (96 atoms): 70 s on 16 vCPUs (AMD EPYC).", "RPBE single point on a slab, with a search for lower electronic states (96 atoms): 52 s on 16 vCPUs (AMD EPYC)."]}